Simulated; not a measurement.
{"formula": "Cs4USe5", "space_group": "I4", "property": "refractive index and optical absorption", "method": {"name": "r²SCAN with spin–orbit coupling, by independent particles, with the shift that would give HSE06's gap without the coupling, and without excitons, local fields or phonons", "program": "dft", "known_error": "In our tests it missed 15 measured gaps of compounds of Tl, Pb or Bi by 0.4 eV on average, mostly too low, and eight refractive indices were 4% too high."}, "notes": ["Each transition is smeared by 0.1 eV, which limits how well an onset is placed.", "The remaining notes are on the crystal's structure and ground state.", "With spin–orbit coupling a gap in r²SCAN+rVV10 is usually too narrow, so it needn't be nearer the real one than the gap without."], "caution": "Some of these results are doubtful; see the notes after them.", "values": {"refractive_index_at_long_wavelengths": 2.17, "electronic_permittivity": 4.69, "refractive_index_at_589_nm": 2.44, "refractive_index_at_589_nm_by_polarisation": {"across c": 2.44, "along c": 2.43}, "birefringence_at_long_wavelengths": 0.141, "birefringence_at_589_nm": 0.01, "abbe_number": null, "onset_of_direct_absorption_at_1_per_μm_eV": 1.7, "onset_above_band_gap_eV": 0.16, "onset_of_direct_absorption_at_10_per_μm_eV": 2.36, "direct_absorption_at_589_nm_per_μm": 0.39, "efficiency_of_an_ideal_solar_cell_0.5_μm_thick_by_direct_absorption_percent": 22.4}, "structure": {"cell": {"a": 10.685, "c": 6.951}, "sites": [["Cs", "8c", 0.0788, 0.3116, 0], ["U", "2a", 0, 0, 0.468], ["Se", "2a", 0, 0, 0.0905], ["Se", "8c", 0.0886, 0.2304, 0.5026]], "relaxed_in": "r²SCAN+rVV10", "starting_structure": "a calculated one from the Open Quantum Materials Database"}, "ground_state": {"method": "r²SCAN+rVV10", "program": "dft", "energy_above_hull_meV_per_atom": 76, "magnetic_order": "none"}, "notes_on_the_results": {"notes": ["Every transition is moved up by 1.00 eV, which without the coupling would make the least direct gap 1.87 eV, as in HSE06. The coupling narrows r²SCAN's least direct gap by 0.16 eV, to 0.70 eV, which the shift makes 1.70 eV. It narrows r²SCAN's band gap by 0.22 eV, and the same change turns the 1.76 eV in HSE06 into 1.54 eV.", "The absorption at 589 nm is rough: near that height above the edge, a sum on this k-mesh without the coupling can give over three times the converged absorption. The absorption that is given below without the coupling is the converged one.", "The polarisations' onsets lie close together: their spread, from where one reaches 1 per μm to where all do, is 0.02 eV.", "Up to 9 eV, the mean ε₂, smoothed by 0.1 eV, has 6 peaks, of which the lowest in energy and the most prominent are 0.85 at 1.8 eV, 4.0 at 3.1 eV, 4.5 at 5.4 eV and 4.5 at 7.5 eV.", "Light of 589 nm lies above the direct gap, so the index there is the real part of a complex one, which we haven't tested and which can change fast with the wavelength. The mean index rises by 0.0167 from 656 to 486 nm, for an Abbe number of 86.6, which doesn't count, since the crystal absorbs at or near those wavelengths.", "Sunlight (AM1.5G) offers 27.6 mA/cm² above the band gap of 1.54 eV, of which a film 500 nm thick on a mirror, with no reflection at its front, absorbs 19.7 by direct transitions. With only the radiative loss of a perfect absorber with that gap, a film's efficiency would be 22.4%. That is as uncertain as the absorption near the edge.", "Without the coupling, by the same functional and shift, absorption would reach 1 per μm at 1.95 eV, which is 0.19 eV above its band gap of 1.76 eV; at 589 nm the absorption would be 13 per μm and the index 2.48; a film's efficiency would be 19.4%.", "With an empty 5f shell, the real absorption can begin far under HSE06's gap. UO₃'s begins about 1 eV under it (Wei et al., Chem. Sci. 16, 6744, 2025), and uranyl salts absorb from 2.5 eV (Skrodzki et al., Sci. Rep. 8, 11629, 2018), though our HSE06 gives UO₂F₂ a gap of 5.0 eV. The shift exceeds the unshifted direct gap with the coupling, so the strength of the absorption near the edge is uncertain. The coupling could be strong enough here to have inverted the bands, which this crystal's symmetry wouldn't show. If it has, this isn't an ordinary insulator's spectrum. r²SCAN misplaces the f levels of uranium, so the transitions from or to them are unreliable.", "HSE06's own gap with the coupling is 1.38 eV, where this spectrum takes 1.54.", "The remaining notes are on the crystal's structure and ground state.", "Another structure of this formula, one built by analogy with a form of K₄UO₅, in space group P-1, lies 54 meV per atom below the crystal.", "At its size, the gap in r²SCAN+rVV10 is typically 20 to 40% too narrow, by our tests, and can be under half the real one."]}, "run_times": {"this_property": ["r²SCAN single point, 2 runs (10 atoms): 16 s (32 k-points) and 33 s (96 k-points) on 4 vCPUs (Intel Xeon).", "r²SCAN single point with band energies (10 atoms, 81 k-points, bands at 62 k-points): 27 s on 16 vCPUs (Intel Xeon).", "r²SCAN single point with band energies (10 atoms, 81 k-points, bands at 3 k-points): 25 s on 4 vCPUs (Intel Xeon).", "HSE06 single point with band energies, 2 runs (10 atoms, 45 k-points): 4.9 min (bands at 1 k-point) and 8.7 min (bands at 4 k-points) on 16 vCPUs (Intel Xeon).", "r²SCAN+SOC single point with band energies (10 atoms, 45 k-points, with a search for the band edges over many further k-points): 39 s on 16 vCPUs (Intel Xeon).", "r²SCAN+SOC ground state and band symmetries (10 atoms, 4×4×4 k-mesh): 1.9 min on 16 vCPUs (Intel Xeon).", "r²SCAN+SOC single point with independent-particle optics (10 atoms, 192 k-points, 1,536-point k-mesh for the optics, 158 empty bands): 41 min on 32 vCPUs (Intel Xeon).", "r²SCAN single point with independent-particle optics (10 atoms, 192 k-points, 1,536-point k-mesh for the optics, 144 bands): 2.5 min on 16 vCPUs (Intel Xeon).", "r²SCAN single point with independent-particle optics (10 atoms, 96 k-points, 48-point k-mesh for the optics, 144 bands, k·p interpolation between the k-points): 1.7 min on 4 vCPUs (Intel Xeon).", "Together these used 27 vCPU-hours."]}}